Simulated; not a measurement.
{"formula": "BaSr2CrF8", "space_group": "P-1", "property": "band gap and magnetic moments under pressure", "method": {"name": "r²SCAN+U (U = 1 eV on Cr), from cells of slightly less and more volume with the shape and atoms relaxed, at 0 K", "program": "dft", "known_error": "In our tests of r²SCAN on nine mostly stiff crystals without moments, the gap's dE/d ln V was on average 1.0 eV from the measured one and its dE/dP 7 meV per GPa, though a soft crystal's error per GPa can be many times that, and those tests say nothing of a magnet's slopes."}, "notes": ["The remaining notes are on the crystal's structure and ground state.", "In our tests on five chlorides and bromides, the gap in r²SCAN with a U was up to 1.5 eV too narrow. We have tested no fluoride, whose gap may be several eV too narrow.", "r²SCAN+U can choose the wrong magnetic order, or give one to a crystal that really has none."], "caution": "The crystal's structure or ground state is in some doubt; see the notes after the results.", "structure": {"cell": {"a": 4.206, "b": 5.791, "c": 8.183, "alpha": 84.85, "beta": 88.72, "gamma": 84.75}, "sites": [["Ba", "1a", 0, 0, 0], ["Sr", "2i", 0.4934, 0.4789, 0.2617], ["Cr", "1b", 0, 0, 0.5], ["F", "2i", 0.0323, 0.3171, 0.7547], ["F", "2i", 0.0517, 0.1885, 0.2885], ["F", "2i", 0.3889, 0.7734, 0.478], ["F", "2i", 0.4842, 0.2676, 0.0128]], "relaxed_in": "r²SCAN+U (U = 1 eV on Cr)", "starting_structure": "a calculated one from the Alexandria database"}, "values": {"gap_slope_with_pressure_meV_per_GPa": -69.0, "gap_slope_with_log_volume_eV": 3.4, "least_direct_gap_slope_with_log_volume_eV": 3.32, "log_moment_slope_with_log_volume": 0.03, "hydrostatic_bulk_modulus_GPa": 49.2}, "ground_state": {"method": "r²SCAN+U", "program": "dft", "energy_above_hull_meV_per_atom": 80, "band_gap_eV": 3.22, "magnetic_order": "ferromagnetic", "kind_of_order_is_decided_in_this_method": false}, "notes_on_the_results": {"notes": ["With 2% less and more volume (steps of 0.02 in ln V), and the shape and atoms relaxed, in the same magnetic order, the pressure changes by +1.04 and −0.93 GPa, which is a bulk modulus of 49.2 GPa. Each 1% of volume changes a by 0.34%, b by 0.33% and c by 0.34%, and the angles too.", "The r²SCAN+U gap changes by −70 meV when squeezed and by +66 meV when stretched, so dE/d ln V is 3.40 eV and dE/dP is −69.0 meV per GPa.", "The least direct gap changes by −69 meV when squeezed and by +64 meV when stretched, so its dE/d ln V is 3.32 eV and its dE/dP is −67.5 meV per GPa.", "The integral of the spin density's size, which is 0.34 μB per atom, changes by −0.07% when squeezed and by +0.06% when stretched, so d ln m/d ln V is 0.03. The net moment doesn't change.", "The remaining notes are on the crystal's structure and ground state.", "The lowest calculated mixture of competing phases rests on the fitted energy of Cr, with which that metal's compounds are usually off by 0.1 eV for each of its atoms, and seldom by over 0.3. Alloys and other metal-rich compounds of Cr are left out in r²SCAN+U, and one of them might lower the mixture.", "The magnetic order is undecided, since the lowest states are too close to rank with confidence."]}, "run_times": {"this_property": ["r²SCAN+U relaxation in a fixed cell, 9 runs (12 atoms, 210 k-points, spin-polarised): from 26 s (1 step) to 52 s (5 steps) on 16 vCPUs (AMD EPYC), summing to 6.3 min.", "r²SCAN+U single point with band energies, 3 runs (12 atoms, 210 k-points, spin-polarised): from 20 s (bands at 90 k-points) to 34 s (bands at 91 k-points) on 16 vCPUs (AMD EPYC), summing to 75 s.", "Together these used 2.0 vCPU-hours."]}}